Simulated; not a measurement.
{"formula": "Sr2PdPtO6", "space_group": "R-3", "property": "band gap under pressure", "method": {"name": "r²SCAN, from cells of slightly less and more volume with the shape and atoms relaxed, at 0 K", "program": "dft", "known_error": "In our tests of r²SCAN on nine mostly stiff crystals without moments, the gap's dE/d ln V was on average 1.0 eV from the measured one and its dE/dP 7 meV per GPa, though a soft crystal's error per GPa can be many times that."}, "notes": ["The slopes leave out spin–orbit coupling, which can change them."], "caution": "The crystal's structure or ground state is in some doubt; see the notes after the results.", "structure": {"cell": {"a": 5.715, "c": 13.176}, "sites": [["Sr", "6c", 0, 0, 0.2501], ["Pd", "3a", 0, 0, 0], ["Pt", "3b", 0, 0, 0.5], ["O", "18f", 0.0026, 0.4229, 0.2498]], "relaxed_in": "r²SCAN", "starting_structure": "a calculated one from the Alexandria database"}, "values": {"gap_slope_with_pressure_meV_per_GPa": 8.8, "gap_slope_with_log_volume_eV": -1.43, "least_direct_gap_slope_with_log_volume_eV": -1.57, "hydrostatic_bulk_modulus_GPa": 162}, "ground_state": {"method": "r²SCAN", "program": "dft", "energy_above_hull_meV_per_atom": 55, "band_gap_eV": 0.4, "band_gap_with_spin_orbit_eV": 0.45, "magnetic_order": "none"}, "notes_on_the_results": {"notes": ["With 2% less and more volume (steps of 0.02 in ln V), and the shape and atoms relaxed, the pressure changes by +3.38 and −3.08 GPa, which is a bulk modulus of 162 GPa. Each 1% of volume changes a by 0.26% and c by 0.47%.", "The r²SCAN gap changes by +30 meV when squeezed and by −27 meV when stretched, so dE/d ln V is −1.43 eV and dE/dP is 8.8 meV per GPa.", "The least direct gap changes by +33 meV when squeezed and by −30 meV when stretched, so its dE/d ln V is −1.57 eV and its dE/dP is 9.7 meV per GPa.", "The remaining notes are on the crystal's structure and ground state.", "The crystal's relaxation began in space group R3 with 10 atoms in the primitive cell, and ended within 0.03 Å of the higher symmetry of space group R-3.", "In r²SCAN, a gap as narrow as this crystal's is often half the real one, or less."]}, "run_times": {"this_property": ["r²SCAN relaxation in a fixed cell, 5 runs (10 atoms, 7×7×7 k-mesh): from 8 s (1 step) to 14 s (4 steps) on 16 vCPUs (AMD EPYC), summing to 56 s.", "r²SCAN single point with band energies, 3 runs (10 atoms, 6×6×6 k-mesh, bands at 48 k-points): 19 to 21 s each on 4 vCPUs (AMD EPYC), summing to 59 s.", "Together these used 19 vCPU-minutes."]}}